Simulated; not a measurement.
{"formula": "Ni3RhSe6", "space_group": "R3", "property": "relaxed structure and formation energy", "method": {"name": "r²SCAN", "program": "dft", "known_error": "On magnetic metals in our tests, it missed measured formation enthalpies by 0.08 eV per atom and volumes by 2% on average. Its competing phases and elements may have used any of our builds. Put on one zero, their energies agreed within 0.13 meV per atom in nine of ten, but about one magnetic run in fifty ended in another state."}, "notes": ["A learned potential took the relaxation's first steps, and DFT finished it. No distortion of lower symmetry was looked for, except any that an order of spins or orbitals brings, so the crystal may be unstable against one.", "The hull is built from a list of measured and predicted phases of these elements, in the same method. Most of those were relaxed by a learned potential and then loosely by DFT, which in a few left the potential's cell as it was.", "In our tests the cohesive energies of 22 transition metals missed by 0.4 eV per atom on average, and a compound carries its elements' errors in proportion.", "The states at the Fermi level are averaged over about 0.1 eV.", "A label such as Ni1 counts that element's sites, in the structure's order.", "The formation energy is relative to ferromagnetic fcc Ni, fcc Rh and trigonal Se.", "Our list of phases has no other structure of this formula, so none was compared.", "Without a U, r²SCAN can turn an insulating sulfide or selenide with moments into a metal, as r²SCAN did GaV₄S₈ in our tests, though most such metals had no gap in HSE06 either.", "r²SCAN can give a metal moments that are too large, or that the real one lacks, and can choose the wrong order."], "structure": {"cell": {"a": 6.196, "c": 16.139}, "sites": [["Ni", "3a", 0, 0, 0], ["Ni", "3a", 0, 0, 0.1962], ["Ni", "3a", 0, 0, 0.5009], ["Rh", "3a", 0, 0, 0.697], ["Se", "9b", 0.0052, 0.6957, 0.5962], ["Se", "9b", 0.0091, 0.3088, 0.0984]], "relaxed_in": "r²SCAN", "before_relaxation": {"source": "a calculated one from the Alexandria database", "space_group": "R3", "cell": {"a": 6.238, "c": 16.105}, "sites": [["Ni", "3a", 0, 0, 0], ["Ni", "3a", 0, 0, 0.1978], ["Ni", "3a", 0, 0, 0.5006], ["Rh", "3a", 0, 0, 0.6982], ["Se", "9b", 0.0054, 0.693, 0.5962], ["Se", "9b", 0.0095, 0.3056, 0.099]]}}, "values": {"formation_energy_eV_per_atom": -0.35, "energy_above_hull_meV_per_atom": 62, "cohesive_energy_eV_per_atom": 3.81, "band_gap_eV": 0.0, "states_at_fermi_level_per_eV_per_atom": 0.33, "unenhanced_sommerfeld_coefficient_mJ_per_K2_per_mol_of_atoms": 0.77, "density_g_per_cm3": 6.99, "volume_Å3_per_atom": 17.89, "magnetic_order": "antiferromagnetic", "kind_of_order_is_decided_in_this_method": true, "net_moment_μB_per_formula_unit": 0.0, "dimensions_of_bonding": 3, "is_polar": true, "nearest_neighbours_Å": {"Ni–Se": 2.4, "Rh–Se": 2.46}, "neighbours": {"Ni1": "6 Se (3 at 2.41 and 3 at 2.47 Å) [NiSe₆ octahedron, angles 83 to 100°]", "Ni2": "6 Se (3 at 2.43 and 3 at 2.46 Å) [NiSe₆ octahedron, angles 83 to 102°]", "Ni3": "6 Se (3 at 2.40 and 3 at 2.45 Å) [NiSe₆ octahedron, angles 85 to 100°]", "Rh": "6 Se (3 at 2.46 and 3 at 2.50 Å) [RhSe₆ octahedron, angles 82 to 102°]", "Se1": "3 Ni (1 at 2.41, 1 at 2.43 and 1 at 2.45 Å) and 1 Rh at 2.50 Å", "Se2": "3 Ni (1 at 2.40, 1 at 2.46 and 1 at 2.47 Å) and 1 Rh at 2.46 Å"}, "shortest_distances_of_other_pairs_Å": {"Ni–Rh": 3.16, "Ni–Ni": 3.17}, "lowest_mixture_of_other_formulas": [{"formula": "Ni3Se4", "space_group": "Fd-3m", "share_of_atoms": 0.7, "formation_energy_eV_per_atom": -0.368, "structure_is_from": "the Materials Project"}, {"formula": "RhSe2", "space_group": "Pnma", "share_of_atoms": 0.3, "formation_energy_eV_per_atom": -0.517, "structure_is_from": "the Materials Project"}], "energy_above_that_mixture_meV_per_atom": 62}, "notes_on_the_results": {"notes": ["Through its 6 Se, Ni1 shares a face with 1 Ni, edges with 3 Rh, and corners with 9 Ni (Ni–Se–Ni 121 to 135°). Through its 6 Se, Ni2 shares a face with 1 Ni, edges with 3 Ni, and corners with 3 Ni (Ni–Se–Ni 121°) and 6 Rh. Through its 6 Se, Ni3 shares a face with 1 Rh, edges with 3 Ni, and corners with 6 Ni (Ni–Se–Ni 134 to 135°) and 3 Rh. Through its 6 Se, Rh shares a face with 1 Ni, edges with 3 Ni, and corners with 9 Ni."]}, "run_times": {"relaxation_and_ground_state": ["The learned potential PET-OMat, first guess at the structure, which DFT may not use (10 atoms): 12 s on 4 vCPUs (AMD EPYC).", "r²SCAN single point, 3 runs (10 atoms): from 20 s (320 k-points, light settings) to 23 s (5×5×5 k-mesh, spin-polarised, light settings) on 4 vCPUs (AMD EPYC), summing to 66 s.", "r²SCAN single point, 21 runs (spin-polarised): from 17 s (10 atoms, 320 k-points, light settings) to 2.7 min (20 atoms, 200 k-points, light settings) on 16 vCPUs, summing to 24 min.", "r²SCAN relaxation, 2 runs (spin-polarised): 35 s (10 atoms, 6×6×6 k-mesh, 6 steps) and 42 s (20 atoms, 108 k-points, 5 steps) on 16 vCPUs (AMD EPYC).", "r²SCAN single point with band energies (20 atoms, 256 k-points, bands at 118 k-points, spin-polarised): 1.8 min on 16 vCPUs (AMD EPYC).", "Together these used 7.2 vCPU-hours."]}}